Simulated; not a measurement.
{"material": "amorphous Sc₀.₇B₀.₃O₁.₅ on 4H-SiC", "family": "amorphous insulators on GaN and silicon carbide", "design": {"channel": "4H-SiC", "host": "Sc", "guest": "B", "share": 0.3, "nitrogen": 0}, "what": "one cell of amorphous Sc₀.₇B₀.₃O₁.₅", "formula": "Sc32B14O69", "method": "Quenched from the melt with the learned potential PET-MAD, which also gave the vibrations, and relaxed with its cell in r²SCAN (our DFT code). The gap with vibrations is from one snapshot, so its difference from the gap at rest is noisy. A gap is at Γ. It passes over one filled level for every 20 anions, and up to as many empty ones that are spread over fewer than ten atoms. The optical permittivity is from r²SCAN in VASP.", "check_against_measurements": {"summary": "Barriers for holes were compared with 18 photoemission values from three groups, mostly of simple oxides on GaN. A change of insulator within one group's values was 0.63 eV off, against 1.03 eV for predicting no change, but among the metal oxides alone it was hardly better than predicting no change. Barriers for electrons failed the same check (1.6 eV off, no better than no change), and oxynitrides, the interface's own dipole and the other properties are unchecked.", "properties": {"barrier for holes": {"bar": "missed, with an error in a change of 0.63 eV, where 0.5 was allowed and predicting no change gives 1.03", "least_change_taken_as_resolved": "0.65 eV"}}, "failed": {"barrier for electrons": "an error in a change of 1.63 eV, against a bar of 0.50 and 1.60 for predicting no change"}}, "known_limit": "Against 12 measured cases on GaN and SiC, ten of this method's conduction edges were within about 0.8 eV, as often high as low. MgO's was about 3 eV too low, and that of an oxide of Al and Ti 1.5 eV too high. So a change in the barrier for electrons between insulators was no better than predicting none.", "caveats": ["By our own rule, a cell is partly crystallised if its cations' strongest Bragg peak is over half a perfect crystal's. Glassy ones have 0.15 to 0.4 of it, and some lie between.", "The hybrid's gaps of these glasses can miss those of real films by about 2 eV either way. Silica's is 9.9 eV against a measured 8.9 (Afanas'ev and Stesmans, 2000), and MgO's barriers on GaN are 2.3 eV for holes and 0.1 for electrons, against a measured 1.2 and 2.8 (Supardan and colleagues, 2019)."], "quench_ps": 14.7, "partly_crystallised": false, "density_g_cm3": 3.089, "optical_permittivity_zz": 3.486, "gap_ev": {"r2scan": 4.519, "hse06": 5.774, "dielectric_dependent_pbe0": 6.915, "dielectric_dependent_pbe0_with_vibrations": 6.806}, "cations": {"B": {"anions_around": 3.0, "median_bond_angstrom": 1.373}, "Sc": {"anions_around": 5.875, "median_bond_angstrom": 2.118}}, "largest_force_left_ev_angstrom": 0.032, "structure_from_learned_potential": {"lattice_angstrom": [[11.391, 0.0, 0.0], [0.0, 11.391, 0.0], [0.0, 0.0, 11.391]], "sites_fractional": [["B", 0.1412, 0.0695, 0.2333], ["O", 0.5645, 0.4169, 0.9804], ["O", 0.6671, 0.8943, 0.0219], ["O", 0.2397, 0.5407, 0.5759], ["O", 0.9945, 0.5987, 0.2709], ["O", 0.0327, 0.7058, 0.5016], ["B", 0.3401, 0.2629, 0.5788], ["B", 0.9628, 0.3661, 0.469], ["O", 0.9885, 0.5384, 0.9198], ["Sc", 0.3953, 0.799, 0.5258], ["O", 0.6911, 0.0545, 0.5914], ["O", 0.0573, 0.8313, 0.7162], ["Sc", 0.7023, 0.9743, 0.7436], ["Sc", 0.3203, 0.7096, 0.8804], ["Sc", 0.6855, 0.7806, 0.5657], ["O", 0.2409, 0.0323, 0.2871], ["O", 0.8282, 0.0727, 0.1646], ["Sc", 0.0984, 0.4411, 0.2476], ["O", 0.7598, 0.4667, 0.01], ["O", 0.3289, 0.5274, 0.8552], ["Sc", 0.8245, 0.9722, 0.024], ["B", 0.8535, 0.167, 0.8362], ["O", 0.6063, 0.1525, 0.0792], ["O", 0.1021, 0.339, 0.8128], ["B", 0.6467, 0.5033, 0.9789], ["Sc", 0.1654, 0.7166, 0.6299], ["O", 0.4027, 0.6433, 0.0618], ["O", 0.3453, 0.3185, 0.4756], ["O", 0.3206, 0.7521, 0.7092], ["O", 0.5565, 0.0148, 0.3262], ["O", 0.757, 0.3004, 0.1862], ["O", 0.7783, 0.0763, 0.873], ["O", 0.0511, 0.8793, 0.3387], ["O", 0.4134, 0.1677, 0.6007], ["Sc", 0.5699, 0.7443, 0.06], ["Sc", 0.2243, 0.4548, 0.7339], ["O", 0.9027, 0.7964, 0.9491], ["O", 0.8097, 0.127, 0.3691], ["O", 0.5673, 0.6958, 0.2258], ["Sc", 0.391, 0.6809, 0.2515], ["B", 0.4857, 0.9264, 0.2812], ["O", 0.197, 0.5163, 0.3675], ["Sc", 0.4056, 0.3542, 0.3247], ["O", 0.4596, 0.9525, 0.5706], ["O", 0.8096, 0.8531, 0.681], ["O", 0.3527, 0.0404, 0.0005], ["Sc", 0.3077, 0.0181, 0.6504], ["B", 0.2448, 0.57, 0.4616], ["O", 0.417, 0.8521, 0.3429], ["O", 0.0038, 0.0142, 0.956], ["B", 0.2829, 0.9863, 0.9198], ["Sc", 0.8833, 0.632, 0.4204], ["Sc", 0.8944, 0.9546, 0.3195], ["Sc", 0.119, 0.7211, 0.3296], ["O", 0.2354, 0.7613, 0.2009], ["Sc", 0.389, 0.4776, 0.0104], ["O", 0.2456, 0.0252, 0.8147], ["O", 0.2807, 0.6847, 0.4338], ["Sc", 0.9238, 0.2284, 0.2197], ["Sc", 0.8217, 0.6105, 0.8956], ["B", 0.275, 0.3435, 0.1446], ["O", 0.238, 0.8774, 0.9599], ["Sc", 0.1342, 0.0065, 0.4442], ["O", 0.2113, 0.4149, 0.0694], ["O", 0.9822, 0.2756, 0.5467], ["O", 0.0985, 0.5841, 0.7467], ["O", 0.0267, 0.1976, 0.058], ["O", 0.0469, 0.1096, 0.293], ["O", 0.2296, 0.3083, 0.2492], ["O", 0.7509, 0.6262, 0.5417], ["O", 0.761, 0.5523, 0.3154], ["O", 0.8519, 0.2662, 0.9071], ["O", 0.5942, 0.8178, 0.7305], ["O", 0.2638, 0.2984, 0.666], ["O", 0.9696, 0.3936, 0.1319], ["O", 0.7252, 0.2884, 0.5418], ["Sc", 0.0674, 0.8574, 0.8834], ["O", 0.636, 0.6184, 0.95], ["Sc", 0.846, 0.5131, 0.1752], ["Sc", 0.6011, 0.5885, 0.3775], ["Sc", 0.9446, 0.8516, 0.5754], ["O", 0.8339, 0.6621, 0.0843], ["O", 0.4693, 0.9158, 0.1577], ["Sc", 0.6765, 0.1484, 0.2514], ["Sc", 0.5298, 0.0141, 0.0097], ["O", 0.9149, 0.1561, 0.7336], ["O", 0.395, 0.3386, 0.1327], ["O", 0.6047, 0.4398, 0.4869], ["O", 0.9598, 0.0103, 0.5063], ["O", 0.8202, 0.8202, 0.4332], ["O", 0.4441, 0.5209, 0.3142], ["O", 0.5383, 0.9885, 0.8282], ["O", 0.1342, 0.6909, 0.9184], ["B", 0.6353, 0.3261, 0.4696], ["Sc", 0.5419, 0.0851, 0.5038], ["O", 0.229, 0.8897, 0.5393], ["O", 0.5425, 0.7125, 0.4892], ["Sc", 0.0874, 0.2205, 0.6804], ["O", 0.4708, 0.8094, 0.9072], ["B", 0.8836, 0.7677, 0.0695], ["O", 0.1753, 0.108, 0.5812], ["Sc", 0.7027, 0.2886, 0.0216], ["B", 0.5289, 0.8659, 0.8175], ["Sc", 0.7609, 0.466, 0.6066], ["B", 0.053, 0.0846, 0.0376], ["O", 0.5774, 0.2514, 0.3891], ["O", 0.7766, 0.515, 0.7655], ["O", 0.9162, 0.469, 0.5091], ["O", 0.1352, 0.0343, 0.1153], ["B", 0.0737, 0.603, 0.8627], ["Sc", 0.0119, 0.3554, 0.9593], ["O", 0.8952, 0.854, 0.1501], ["Sc", 0.8433, 0.1453, 0.5411], ["Sc", 0.2838, 0.9175, 0.1438], ["O", 0.9819, 0.348, 0.3511]]}, "structure_after_r2scan": {"lattice_angstrom": [[11.468, 0.083, 0.074], [0.083, 11.781, 0.124], [0.074, 0.124, 10.72]], "sites_fractional": [["B", 0.138, 0.0974, 0.2146], ["O", 0.5743, 0.4251, 0.9473], ["O", 0.681, 0.8942, 0.977], ["O", 0.217, 0.5313, 0.5729], ["O", 0.0038, 0.6055, 0.2493], ["O", 0.0291, 0.7028, 0.4992], ["B", 0.3492, 0.2668, 0.6134], ["B", 0.9718, 0.3641, 0.4673], ["O", 0.974, 0.5787, 0.9434], ["Sc", 0.3931, 0.7998, 0.5296], ["O", 0.7052, 0.0251, 0.6034], ["O", 0.0604, 0.8314, 0.7134], ["Sc", 0.7106, 0.9397, 0.7696], ["Sc", 0.3228, 0.7024, 0.8967], ["Sc", 0.6796, 0.7584, 0.5648], ["O", 0.2308, 0.039, 0.2666], ["O", 0.7701, 0.0133, 0.2164], ["Sc", 0.1157, 0.4418, 0.2271], ["O", 0.7634, 0.4668, 0.0031], ["O", 0.3206, 0.5266, 0.8593], ["Sc", 0.8176, 0.9964, 0.041], ["B", 0.8386, 0.1653, 0.8267], ["O", 0.6164, 0.1411, 0.0687], ["O", 0.0662, 0.3572, 0.8045], ["B", 0.6607, 0.5053, 0.9486], ["Sc", 0.1668, 0.7134, 0.6292], ["O", 0.4201, 0.6329, 0.0567], ["O", 0.3937, 0.351, 0.5415], ["O", 0.3182, 0.7488, 0.7135], ["O", 0.5538, 0.0131, 0.3508], ["O", 0.7448, 0.2882, 0.1833], ["O", 0.7728, 0.074, 0.8663], ["O", 0.0512, 0.8755, 0.3199], ["O", 0.3988, 0.1589, 0.6152], ["Sc", 0.5992, 0.7385, 0.0421], ["Sc", 0.2081, 0.4536, 0.7422], ["O", 0.9151, 0.8012, 0.9262], ["O", 0.8155, 0.1727, 0.3734], ["O", 0.5789, 0.6962, 0.2176], ["Sc", 0.4054, 0.6771, 0.2505], ["B", 0.4959, 0.9314, 0.2892], ["O", 0.201, 0.5394, 0.3454], ["Sc", 0.4398, 0.3654, 0.3679], ["O", 0.4435, 0.949, 0.579], ["O", 0.807, 0.7923, 0.7059], ["O", 0.3592, 0.0408, 0.9977], ["Sc", 0.2881, 0.0156, 0.6449], ["B", 0.2378, 0.5735, 0.4574], ["O", 0.4136, 0.8585, 0.3368], ["O", 0.9986, 0.006, 0.9605], ["B", 0.2777, 0.988, 0.9302], ["Sc", 0.8893, 0.62, 0.414], ["Sc", 0.8813, 0.9186, 0.3192], ["Sc", 0.1247, 0.7221, 0.3156], ["O", 0.2548, 0.7608, 0.1983], ["Sc", 0.4063, 0.4727, 0.0091], ["O", 0.2242, 0.0175, 0.8217], ["O", 0.2758, 0.6863, 0.4497], ["Sc", 0.9136, 0.2491, 0.2332], ["Sc", 0.8214, 0.6588, 0.8491], ["B", 0.3178, 0.3503, 0.1785], ["O", 0.2409, 0.8843, 0.9832], ["Sc", 0.1185, 0.0037, 0.431], ["O", 0.2502, 0.4135, 0.0937], ["O", 0.9757, 0.2736, 0.5482], ["O", 0.0967, 0.595, 0.7642], ["O", 0.9234, 0.1503, 0.0758], ["O", 0.048, 0.1263, 0.2908], ["O", 0.2709, 0.3234, 0.2915], ["O", 0.7398, 0.6027, 0.5358], ["O", 0.7779, 0.5585, 0.2897], ["O", 0.815, 0.2697, 0.8785], ["O", 0.5844, 0.8074, 0.7222], ["O", 0.2527, 0.2895, 0.6891], ["O", 0.9733, 0.3973, 0.1085], ["O", 0.7161, 0.2766, 0.5826], ["Sc", 0.082, 0.8695, 0.8883], ["O", 0.6471, 0.6147, 0.9053], ["Sc", 0.8734, 0.5446, 0.1385], ["Sc", 0.6182, 0.5833, 0.3708], ["Sc", 0.9392, 0.8346, 0.5827], ["O", 0.795, 0.6911, 0.053], ["O", 0.4957, 0.9257, 0.1584], ["Sc", 0.6701, 0.144, 0.2632], ["Sc", 0.5344, 0.0132, 0.9977], ["O", 0.9209, 0.1482, 0.7359], ["O", 0.436, 0.3435, 0.1568], ["O", 0.6271, 0.4187, 0.4594], ["O", 0.9408, 0.9897, 0.4971], ["O", 0.8159, 0.7951, 0.4363], ["O", 0.4549, 0.528, 0.3276], ["O", 0.5339, 0.9805, 0.808], ["O", 0.1405, 0.7019, 0.939], ["B", 0.6425, 0.3062, 0.4863], ["Sc", 0.5432, 0.0735, 0.5367], ["O", 0.2236, 0.8918, 0.5291], ["O", 0.5403, 0.7108, 0.4778], ["Sc", 0.083, 0.2195, 0.687], ["O", 0.4685, 0.8117, 0.9118], ["B", 0.8708, 0.7812, 0.0442], ["O", 0.1562, 0.1053, 0.5746], ["Sc", 0.6846, 0.2914, 0.0176], ["B", 0.5183, 0.8628, 0.8083], ["Sc", 0.7713, 0.4484, 0.6096], ["B", 0.0203, 0.0923, 0.0377], ["O", 0.5782, 0.2288, 0.4192], ["O", 0.8304, 0.5042, 0.7673], ["O", 0.9185, 0.463, 0.5054], ["O", 0.1307, 0.1075, 0.0854], ["B", 0.0717, 0.6243, 0.8844], ["Sc", 0.9308, 0.4072, 0.9022], ["O", 0.8914, 0.8512, 0.1379], ["Sc", 0.8443, 0.1359, 0.548], ["Sc", 0.308, 0.9181, 0.1613], ["O", 0.0087, 0.3568, 0.3468]]}, "run_times": ["r²SCAN and HSE06 on the channel's crystal in our DFT code (8 atoms): 8 s on 16 vCPUs (Intel Xeon).", "melt, quench and vibrations of the glass with PET-MAD, 6 runs (115 atoms): 2,569 to 2,787 s each on 4 vCPUs (AMD EPYC).", "r²SCAN relaxation of the glass in our DFT code, 6 runs (115 atoms): 345 to 690 s each on 16 vCPUs (Intel Xeon).", "levels of the glass in our DFT code, once with HSE06 and twice with dielectric-dependent PBE0, 6 runs (115 atoms): 360 to 663 s each on 16 vCPUs (Intel Xeon).", "melt and quench of the insulator on the channel with PET-MAD, 10 runs (280 atoms): 1,149 to 1,436 s each on 16 vCPUs (AMD EPYC).", "r²SCAN relaxation of the stack in our DFT code, 10 runs (376 atoms): 237 to 563 s each on 16 vCPUs (Intel Xeon)."]}